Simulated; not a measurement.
{"formula": "CaMnO(BO3)", "space_group": "Pnma", "property": "a calculation that gave no result", "of": {"calculation": "magnetocrystalline anisotropy", "settings": {"functional": "r2SCAN", "self-consistent": false}}, "method": {"name": "magnetocrystalline anisotropy, for the crystal as relaxed in r²SCAN+U (U = 1.7 eV on Mn)", "program": "dft"}, "notes": ["The remaining notes are on the crystal's structure and ground state.", "In our tests on oxides, the gap in r²SCAN with a U missed measured ones by 0.5 eV on average, and was about as often too wide as too narrow.", "r²SCAN+U can choose the wrong magnetic order, or give one to a crystal that really has none."], "caution": "The crystal's structure or ground state is in some doubt; see the notes after the results.", "structure": {"cell": {"a": 5.899, "b": 5.884, "c": 8.81}, "sites": [["Ca", "4c", 0.0264, 0.25, 0.341], ["Mn", "4a", 0, 0, 0], ["B", "4c", 0.1816, 0.25, 0.7303], ["O", "4c", 0.1472, 0.25, 0.0864], ["O", "4c", 0.2205, 0.25, 0.5759], ["O", "8d", 0.1608, 0.0443, 0.8058]], "relaxed_in": "r²SCAN+U (U = 1.7 eV on Mn)", "starting_structure": "a guess, made by putting other elements into another crystal's structure, and relaxing or resizing it with learned potentials"}, "ground_state": {"method": "r²SCAN+U", "program": "dft", "energy_above_hull_meV_per_atom": 0, "magnetic_order": "ferromagnetic", "kind_of_order_is_decided_in_this_method": false}, "notes_on_the_results": {"notes": ["The anisotropy is not settled, since the spins' response to spin–orbit coupling comes out unstable. An unstable response may be the method's fault, or the calculated collinear order may be no minimum.", "The remaining notes are on the crystal's structure and ground state.", "The magnetic order is undecided, since the lowest states are too close to rank with confidence.", "The gap depends on the order: in r²SCAN+U and on the same k-points, another state, with opposed spins and no net moment, has a gap that is 0.20 eV wider."]}, "run_times": {"this_calculation": ["r²SCAN single point with force-theorem magnetic anisotropy, stopped by an error, 3 runs (28 atoms, 32 k-points, spin-polarised): 38 to 71 s each on 16 vCPUs (AMD EPYC), summing to 2.7 min."]}}